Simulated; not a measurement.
{"conductor": "HfN (rock salt)", "boundary": "Σ3 (11-1)/(-1-15)[1-10] asymmetric tilt boundary", "disorientation_deg": 60.0, "series": ["The resistance of grain boundaries in HfN (rock salt): the misorientation of the (111) twin, on other planes through [1-10]", "The resistance of the Σ3 (11-1)/(-1-15)[1-10] asymmetric tilt boundary in cubic conductors"], "method": "Landauer transmission at zero bias between two semi-infinite perfect crystals, from plane-wave PAW DFT in our DFT code, in r²SCAN, PBEsol, LAK (the meta-GGA of Lebeda, Aschebrock and Kümmel) and PBEsol+SOC (with spin–orbit coupling), all on one structure. The junction's potential comes from a slab of 111 atoms, with about 15 Å or more of each crystal, k-points that span 57 Å or more, Fermi–Dirac occupations at 300 K and no search for lower electronic states. Each crystal's potential comes from a bulk run of its own. The plane waves fade out smoothly around 510 eV in r²SCAN, 480 eV in PBEsol, 570 eV in LAK and 480 eV in PBEsol+SOC. The conductance per area, G, is averaged over the electrons' energies at 300 K, with the atoms at rest, and is summed over 369 inequivalent k-points in r²SCAN, which the program refined. With G₁ and G₂ the perfect crystals' ballistic conductances, the specific resistance is 1/G − (1/G₁ + 1/G₂)/2, a formula that takes the arriving electrons' directions to be randomised. 1 fΩ m² is 10⁻¹⁵ Ω m². In r²SCAN, PBEsol, LAK and PBEsol+SOC we left out the program's second self-consistent run, at 300 K and on refined k-points.", "structure_found_by": "The clean boundary is flat, ordered and at 0 K. 1,327 trials on interatomic potentials, ranked by the learned potential PET-MAD, proposed its forms, at the crystal's own composition. r²SCAN relaxed the best in a periodic bicrystal, whose boundaries are about 13 Å apart, and this is the lowest that ended soundly, or the simplest that ties with it. It was then set between two perfect crystals at r²SCAN's lattice, which were held at the offset of that bicrystal's grains, and r²SCAN relaxed the 20 Å between them again, in a slab with about 7 Å or more of each.", "tests": "On 15 ordered grain boundaries in 11 conductors, 25 Å of each crystal in the slab changed the resistance by at most 0.5%. Relaxing a region about 10 Å thicker around each of those boundaries changed its resistance by at most 2%. As a second code, SIESTA with TBtrans repeated 200 of our smaller ordered boundaries in PBEsol, on the same structures and by the same formula. Of those, 95 had a guest, and 183 were drawn at random. It gave no result on 2 more. Our DFT code's whole resistance differed from SIESTA's by a median 1.3%, and by at most 20%.", "lab_check": "We found no usable measurement of the resistance of a boundary or fault in such a compound. On elemental metals' clean boundaries this method missed its lab check, as in earlier studies, since real polycrystals resisted up to several times as much.", "doubts": ["Some of these results are doubtful; see the notes after them."], "results": {"r²SCAN": {"specific_resistance_fOhm_m2": 1.82, "conductance_per_fOhm_m2": 0.3708, "perfect_crystal's_ballistic_conductance_per_fOhm_m2": {"lower grain": 1.19, "upper grain": 1.1}, "percent_of_channels_reflected": {"lower grain": 68.8, "upper grain": 66.3}, "percent_that_must_reflect_for_want_of_a_channel_at_the_same_wavevector_of_this_cell": {"lower grain": 17.0, "upper grain": 10.0}, "program's_estimate_of_the_k_sum's_error_in_the_conductance_percent": 0.4}, "PBEsol": {"specific_resistance_fOhm_m2": 1.75, "conductance_per_fOhm_m2": 0.3821, "perfect_crystal's_ballistic_conductance_per_fOhm_m2": {"lower grain": 1.2, "upper grain": 1.1}, "percent_of_channels_reflected": {"lower grain": 68.1, "upper grain": 65.4}, "percent_that_must_reflect_for_want_of_a_channel_at_the_same_wavevector_of_this_cell": {"lower grain": 17.0, "upper grain": 10.0}, "program's_estimate_of_the_k_sum's_error_in_the_conductance_percent": 0.5}, "LAK": {"specific_resistance_fOhm_m2": 1.88, "conductance_per_fOhm_m2": 0.3624, "perfect_crystal's_ballistic_conductance_per_fOhm_m2": {"lower grain": 1.18, "upper grain": 1.09}, "percent_of_channels_reflected": {"lower grain": 69.3, "upper grain": 66.9}, "percent_that_must_reflect_for_want_of_a_channel_at_the_same_wavevector_of_this_cell": {"lower grain": 16.0, "upper grain": 10.0}, "program's_estimate_of_the_k_sum's_error_in_the_conductance_percent": 0.5}, "PBEsol+SOC": {"specific_resistance_fOhm_m2": 1.75, "conductance_per_fOhm_m2": 0.3774, "perfect_crystal's_ballistic_conductance_per_fOhm_m2": {"lower grain": 1.17, "upper grain": 1.07}, "percent_of_channels_reflected": {"lower grain": 67.7, "upper grain": 64.7}, "percent_that_must_reflect_for_want_of_a_channel_at_the_same_wavevector_of_this_cell": {"lower grain": 17.0, "upper grain": 10.0}, "program's_estimate_of_the_k_sum's_error_in_the_conductance_percent": 0.5}}, "range_across_methods_as_percent_of_their_mean": 7.4, "resistivity_that_one_such_boundary_across_a_line_every_10_nm_would_add_uOhm_cm": {"r²SCAN": 18.2, "PBEsol": 17.5, "LAK": 18.8, "PBEsol+SOC": 17.5}, "copper_calculated_likewise": {"boundary": "Σ5 (210)[001] symmetric tilt boundary", "specific_resistance_fOhm_m2": {"r²SCAN": 0.142, "PBEsol": 0.14, "LAK": 0.146}, "this_boundary's_over_that": {"r²SCAN": 13, "PBEsol": 12, "LAK": 13}}, "the_boundary": {"about": "In r²SCAN, for the clean boundary in the periodic bicrystal. A bond joins unlike atoms within 2.83 Å. An atom is disturbed if its neighbours lie, as a root mean square, over a tenth of the shortest bond from their places in either grain.", "lattice_constants_A": [4.525, 4.525, 4.525], "energy_J_m2": 1.593, "excess_volume_A3_per_A2": 0.81, "repeat's_area_A2": 26.6, "the_boundary's_plane_is": "no mirror or glide plane", "disturbed_atoms_per_nm2": 48.9, "net_bonds_missing_per_nm2": 22.6, "shortest_distances_A": {"bicrystal": {"Hf–Hf": 3.06, "Hf–N": 2.1, "N–N": 3.02}, "bulk": {"Hf–Hf": 3.2, "Hf–N": 2.26, "N–N": 3.2}}}, "its_electrons": {"method": "r²SCAN", "percent_reflected_at_0.15_eV_below_the_Fermi_level_at_it_and_0.15_eV_above": [69, 68, 66]}, "structure": {"repeat_in_the_plane_A": [[3.1999, 0.0, 0.0], [1.5999, 8.3136, 0.0]], "lower_crystal": {"fills_the_heights_below_A": 3.011, "vectors_A": [[-1.5999, -2.7712, 0.0], [1.5999, -2.7712, 0.0], [0.0, -1.8475, 2.6127]], "atoms_A": [["Hf", 0.8, 5.081, 4.97], ["N", 0.8, 1.386, 6.277]]}, "atoms_between_A": [["N", 0.8, 3.229, 3.646], ["N", 2.4, 0.467, 3.645], ["N", 2.4, 6.004, 3.645], ["Hf", 4.0, 5.078, 4.955], ["Hf", 2.4, 2.313, 4.961], ["Hf", 2.4, 7.85, 4.944], ["N", 0.8, 1.386, 6.26], ["N", 2.4, 4.156, 6.279], ["N", 4.0, 6.921, 6.272], ["Hf", 2.4, 0.468, 7.533], ["Hf", 2.4, 5.991, 7.565], ["Hf", 0.8, 3.231, 7.565], ["N", 2.4, 7.85, 8.839], ["N", 4.0, 5.071, 8.901], ["N", 2.4, 2.317, 8.898], ["Hf", 0.8, 1.349, 10.191], ["Hf", 4.0, 6.919, 10.21], ["Hf", 2.4, 4.219, 10.305], ["N", 2.4, 6.072, 11.346], ["N", 2.4, 0.443, 11.414], ["N", 0.8, 3.172, 11.444], ["Hf", 2.4, 7.798, 12.766], ["Hf", 2.4, 2.402, 12.789], ["N", 2.4, 4.006, 14.141], ["Hf", 4.0, 5.412, 14.431], ["N", 2.4, 7.004, 14.889], ["Hf", 2.4, 0.267, 15.37], ["N", 0.8, 1.758, 15.918], ["Hf", 2.4, 3.231, 16.175], ["N", 4.0, 4.848, 16.576], ["Hf", 2.4, 6.387, 17.033], ["N", 4.0, 7.908, 17.533], ["Hf", 0.8, 1.12, 18.021], ["N", 2.4, 2.678, 18.402], ["Hf", 4.0, 4.218, 18.845], ["N", 2.4, 5.751, 19.236], ["Hf", 4.0, 7.261, 19.73], ["N", 0.8, 0.502, 20.178], ["Hf", 2.4, 2.056, 20.596], ["N", 0.8, 3.589, 21.01], ["Hf", 2.4, 5.13, 21.444], ["N", 4.0, 6.667, 21.914], ["Hf", 2.4, 8.208, 22.326], ["N", 2.4, 1.432, 22.773]], "upper_crystal": {"fills_the_heights_above_A": 22.983, "vectors_A": [[3.1999, 0.0, 0.0], [1.5999, 8.3136, 0.0], [0.0, 3.0791, 0.8709]], "atoms_A": [["Hf", -0.8, -1.028, 19.717], ["N", -0.8, -4.722, 21.024]]}}, "notes_on_the_results": {"doubts": ["In the transmission's longer slab r²SCAN leaves a force of 0.25 eV/Å on a relaxed atom."]}, "run_times": ["r²SCAN relaxation between two leads, in our DFT code (75 atoms): 135 s on 32 vCPUs (AMD EPYC).", "r²SCAN transmission in our DFT code (111 atoms): 69 s on one H100.", "PBEsol transmission in our DFT code (111 atoms): 1,582 s on 32 vCPUs (AMD EPYC).", "LAK transmission in our DFT code (111 atoms): 1,494 s on 32 vCPUs (AMD EPYC 9755).", "PBEsol+SOC transmission in our DFT code (111 atoms): 275 s on one H100."]}